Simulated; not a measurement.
{"formula": "Ti7WN8", "space_group": "Fm-3m", "property": "electron–phonon coupling and superconductivity", "method": {"name": "An attempt at harmonic phonons and their coupling to the electrons by linear response in PBEsol, with spin–orbit coupling", "program": "dft", "known_error": "In our tests on 11 heavy superconductors it gave 0.4 to 3.4 times the measured transition temperatures, and typically 0.8 times."}, "notes": ["The second relaxation has no spin–orbit coupling.", "It's in PBEsol since the DFT code's linear response in r²SCAN doesn't take spin–orbit coupling."], "values": {"electron_phonon_coupling_lambda": null, "superconducting_temperature_K": null}, "structure": {"cell": {"a": 8.484}, "sites": [["Ti", "4a", 0, 0, 0], ["Ti", "24d", 0, 0.25, 0.25], ["W", "4b", 0.5, 0.5, 0.5], ["N", "8c", 0.25, 0.25, 0.25], ["N", "24e", 0.247, 0, 0]], "relaxed_in": "r²SCAN", "starting_structure": "an ordered model of a disordered alloy, made by putting other elements into a structure from the Materials Project or the Crystallography Open Database and relaxing it with the learned potential PET-OMat"}, "ground_state": {"method": "r²SCAN", "program": "dft", "energy_above_hull_meV_per_atom": 53, "magnetic_order": "none"}, "notes_on_the_results": {"notes": ["No value is given. In PBEsol it has an imaginary harmonic phonon, of 12.9i meV at q = (0.5, 0.5, 0.5) in the reciprocal axes of the cell that is given. The crystal may distort, or be held by its atoms' own motion, or the functional may be wrong. Over the two modes of that frequency, Ti has 40% of the atoms' mean square displacement, N 39% and W 20%. Of the mean square motion between Ti and its nearest neighbours (N), 13% is along the bonds and the rest across them. The run stops at the first phonon past about 2.5i meV, so any that it hadn't reached may be more strongly imaginary. For the linear response, the crystal was first relaxed again in PBEsol, where its volume is 1.9% smaller."]}, "run_times": {"this_property": ["PBEsol single point, 2 runs (16 atoms): 5 s (4×4×4 k-mesh) and 8 s (9×9×9 k-mesh) on 4 vCPUs (AMD EPYC).", "PBEsol relaxation (16 atoms, 7×7×7 k-mesh, 5 steps): 9 s on 4 vCPUs (AMD EPYC).", "PBEsol+SOC DFPT electron–phonon coupling with its ground state, Boltzmann resistivity and Eliashberg equations, stopped early after an imaginary phonon (16 atoms, 6×6×6 k-mesh, 2×2×2 q-mesh): 14 min on 60 vCPUs (AMD EPYC).", "Together these used 14 vCPU-hours."]}}